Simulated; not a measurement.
{"material": "amorphous B₅₆H₄₄ at 1.771 g/cm³", "nominal_atomic_percent": {"B": 56.0, "H": 44.0}, "how_its_cells_were_made": "Learned potentials (NEPs) cooled 6 melts of about 145 atoms (starting temperature 2000 to 2200 K) at 4.5 to 4.8 K/ps, at the stated density. Of several coolings of each, the amorphous one of lowest energy was annealed by the learned potential PET-MAD. The amorphous ones were 6 from NEP89. VASP, in r²SCAN+rVV10 without spin, then relaxed each glass's atoms at 0 K. Springs hindered gas molecules from forming while it was hot. The density is an input. So fast a quench leaves far more dangling bonds than a real film has, and the composition may really crystallise or unmix.", "remarks": ["Some of these results are doubtful; see the notes after them."], "cell": "Number 1 of 3. One cell's values scatter about the glass's.", "atoms_in_the_cell": {"B": 82, "H": 64}, "structure": {"method": "A learned potential's quench, last relaxed in r²SCAN+rVV10 by our DFT code.", "cubic_cell_side_angstrom": 9.625, "positions_angstrom": {"B": [[6.27, 4.3, 2.12], [6.46, 1.82, 0.01], [3.86, 3.34, 3.29], [4.85, 2.14, 8.98], [2.16, 0.32, 9.54], [3.96, 3.09, 0.53], [8.26, 5.77, 7.69], [1.0, 7.98, 1.79], [3.3, 6.83, 9.01], [2.24, 4.45, 6.66], [7.79, 2.86, 9.07], [0.71, 4.22, 4.07], [7.88, 6.06, 4.98], [1.22, 1.94, 6.06], [7.48, 8.1, 3.42], [9.16, 5.85, 6.17], [1.91, 7.35, 8.12], [0.18, 3.16, 5.26], [6.02, 7.37, 6.97], [4.95, 4.58, 0.8], [2.31, 2.77, 7.19], [5.99, 0.69, 5.97], [9.07, 8.81, 6.18], [6.04, 4.82, 8.76], [7.88, 2.07, 1.03], [5.12, 8.97, 5.05], [0.37, 8.11, 8.56], [7.61, 5.01, 6.33], [2.54, 8.91, 1.32], [7.82, 0.27, 3.73], [3.64, 3.31, 6.21], [5.17, 1.12, 4.52], [3.49, 4.96, 5.59], [6.26, 1.12, 3.17], [9.21, 7.32, 5.29], [3.18, 8.6, 9.01], [0.84, 3.49, 6.79], [0.73, 4.79, 5.7], [9.11, 7.29, 7.26], [6.73, 8.7, 7.85], [1.06, 2.52, 3.88], [2.63, 2.18, 3.29], [6.51, 9.21, 2.54], [8.49, 8.64, 7.85], [6.62, 7.53, 4.95], [1.45, 6.29, 1.43], [4.94, 1.76, 0.99], [5.75, 7.94, 3.52], [8.73, 3.55, 0.74], [2.18, 1.3, 4.64], [0.5, 0.17, 9.09], [3.53, 4.88, 3.92], [1.75, 9.08, 8.14], [3.1, 6.17, 0.9], [0.4, 6.97, 0.29], [6.46, 5.45, 0.72], [2.19, 3.88, 3.15], [2.03, 5.21, 4.56], [7.73, 4.59, 9.4], [6.81, 1.59, 4.69], [4.53, 3.8, 4.81], [6.36, 6.04, 5.75], [6.15, 3.06, 8.34], [4.7, 3.83, 8.79], [3.77, 7.73, 0.81], [6.57, 8.78, 6.08], [0.97, 0.04, 1.13], [6.56, 5.81, 7.47], [9.44, 8.56, 0.54], [7.8, 3.31, 2.22], [2.95, 1.66, 6.12], [3.84, 2.12, 4.63], [5.03, 9.47, 3.4], [6.38, 2.31, 1.91], [2.96, 6.79, 3.69], [7.87, 4.88, 1.52], [1.81, 5.98, 9.39], [2.66, 7.31, 2.12], [7.77, 0.46, 5.65], [7.98, 8.58, 4.97], [4.86, 3.17, 2.0], [7.45, 7.18, 8.18]], "H": [[7.74, 9.59, 8.21], [4.53, 0.73, 1.3], [2.96, 0.07, 2.07], [4.64, 3.31, 6.89], [6.63, 9.08, 1.38], [8.87, 0.59, 3.3], [0.81, 5.55, 2.05], [8.41, 5.73, 2.1], [5.56, 1.14, 6.96], [8.75, 5.11, 8.66], [4.13, 8.61, 5.58], [3.5, 0.77, 6.66], [1.99, 4.18, 2.04], [4.12, 9.06, 8.44], [6.33, 6.6, 0.96], [0.16, 3.57, 7.75], [6.71, 0.72, 9.35], [9.55, 4.72, 3.36], [7.96, 5.63, 3.9], [3.98, 5.32, 1.34], [3.84, 4.42, 8.2], [4.35, 1.33, 8.29], [8.4, 1.17, 6.37], [8.21, 3.22, 3.31], [0.71, 0.88, 1.9], [2.8, 3.19, 0.63], [4.01, 5.9, 3.37], [5.23, 7.04, 2.98], [0.28, 3.57, 0.63], [0.56, 1.13, 6.56], [4.1, 6.36, 8.29], [7.43, 7.17, 9.35], [6.07, 4.88, 3.13], [2.0, 6.99, 6.99], [5.45, 5.7, 5.15], [7.11, 2.69, 4.89], [8.41, 2.46, 8.14], [8.43, 1.08, 1.25], [0.5, 7.4, 4.56], [2.67, 1.36, 9.56], [3.99, 9.44, 2.91], [5.92, 9.08, 8.59], [1.74, 6.38, 4.15], [9.06, 6.32, 0.33], [6.39, 2.91, 7.2], [5.69, 3.84, 4.87], [0.46, 8.04, 2.84], [8.69, 2.87, 5.21], [7.59, 3.85, 6.24], [9.53, 1.11, 8.7], [0.51, 9.23, 5.99], [3.35, 7.38, 4.63], [3.92, 5.92, 6.12], [2.05, 0.13, 4.42], [2.42, 5.2, 7.52], [8.17, 7.42, 2.77], [0.26, 2.04, 3.15], [1.47, 4.92, 9.01], [2.64, 1.59, 2.27], [1.96, 9.4, 7.04], [8.3, 8.58, 0.82], [4.91, 7.97, 0.98], [2.45, 2.6, 8.34], [4.89, 7.55, 7.23]]}}, "density": {"method": "It's an input.", "g_per_cm3": 1.77}, "pressure": {"method": "The static pressure at that density, in r²SCAN+rVV10 by our DFT code.", "known_error": "It was within 1.5 GPa of VASP's in 19 films. It depends on the quench, and isn't a prediction of a deposited film's stress.", "caution": "Some of these results are doubtful; see the notes after them.", "gpa": 15.2, "notes_on_the_results": {"caution": ["At this density the quenched network is strongly compressed, so the values below aren't those of a film that is free of stress."]}}, "thermal_conductivity": {"method": "Calculated by the harmonic theory of Allen and Feldman, in r²SCAN+rVV10 without spin, by our plane-wave PAW DFT code. That relaxed the cell's atoms again at its volume, to 0.003 eV/Å, and found its force constants by perturbation theory, at 500 eV and the k-point (¼, ¼, ¼). They were interpolated to 4×4×4 wavevectors. The long-ranged forces of the Born charges are left out in this cell, where the filled and empty levels at that k-point, which may be a defect's, lie within 0.5 eV, and the levels there are smeared by 0.05 eV. A mode's diffusivity sums its couplings to the others by the heat flux, and we gave that sum's delta function a Gaussian's standard deviation of 1.9 meV, which is four spacings of the lower half of the modes. The modes have Bose–Einstein statistics, and the structure is frozen at every temperature. Anharmonicity, the long free paths of sound waves, any electrons' heat and a film's interfaces are left out.", "known_error": "It failed its check, and can read far too low. For 17 films of silicon nitride, silicon and carbon at room temperature, it gave a median 0.7 of the measured value, and 0.4 to 1.0 for eight in ten. It told them apart no better than one constant does. Hydrogenated silicon came out at a third of the measured value, and a bulk diamond-like carbon at under a tenth. Three carbon films read 0.8 to 1.5 at room temperature, and 0.4 to 0.9 at 100 K.", "cautions": ["Some of these results are doubtful; see the notes after them."], "at_300_k_w_per_m_k": 0.759, "along_x_y_and_z_at_300_k_w_per_m_k": [0.739, 0.783, 0.755], "by_temperature_w_per_m_k": {"100 K": 0.307, "150 K": 0.427, "200 K": 0.543, "250 K": 0.656, "300 K": 0.759, "400 K": 0.921, "500 K": 1.03, "600 K": 1.11}, "notes_on_the_results": {"cautions": ["In this cell, halving or doubling the Gaussian changes the value at 100 K by 22%."]}}, "notes_on_the_results": {"remarks": ["At this density 3 of the 6 melts ended with a large hole, or with no network that runs through the cell in all three directions, and are left out."]}, "run_times": ["r²SCAN+rVV10 relaxation, perturbation theory and Allen–Feldman sums in our DFT code (146 atoms): 422 s on 16 vCPUs (AMD EPYC)."]}